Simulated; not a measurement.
{"formula": "ZrW2Mn9", "space_group": "R-3m", "property": "altermagnetism and spin splitting", "method": {"name": "r²SCAN", "program": "dft", "known_error": "Its classing of a given order agreed with a second analysis for all 137 antiferromagnets in our tests, so it is as sure as the calculated order and structure."}, "notes": ["The values leave out spin–orbit coupling.", "The remaining notes are on the crystal's structure and ground state.", "r²SCAN can give a metal moments that are too large, or that the real one lacks, and can choose the wrong order.", "r²SCAN's large moments on Mn made several metals' volumes over 5% too large in our tests."], "caution": "The crystal's structure or ground state is in some doubt; see the notes after the results.", "values": {"is_altermagnet": false, "largest_spin_moment_within_a_sphere_μB": 3.11}, "structure": {"cell": {"a": 4.918, "c": 23.913}, "sites": [["Zr", "3a", 0, 0, 0], ["W", "6c", 0, 0, 0.1438], ["Mn", "3b", 0, 0, 0.5], ["Mn", "6c", 0, 0, 0.3374], ["Mn", "18h", 0.1614, 0.8386, 0.246]], "relaxed_in": "r²SCAN", "starting_structure": "a calculated one from the Alexandria database"}, "ground_state": {"method": "r²SCAN", "program": "dft", "energy_above_hull_meV_per_atom": 158, "magnetic_order": "antiferromagnetic"}, "notes_on_the_results": {"notes": ["In the calculated order, spins are opposed in 2/3 of the Mn3–Mn3 pairs at 2.38 Å and in all of the Mn1–Mn3 pairs at 2.40 Å. An element's sites are numbered as they come in the structure. The real crystal's pattern can be another.", "It isn't an altermagnet, since a translation takes one spin's atoms to the other's, which makes the two spins' bands the same at every k-point. None of the orders that were searched is one.", "The remaining notes are on the crystal's structure and ground state.", "In its magnetic order, a distortion strains the crystal by up to 0.9% and shifts atoms by up to 0.07 Å, which is averaged out in the structure that is given."]}}